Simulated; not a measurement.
{"formula": "Al7BN8", "space_group": "Cm", "property": "quasiparticle band gap", "method": {"name": "G₀W₀ from r²SCAN, without phonons or spin–orbit coupling", "program": "dft", "known_error": "In our tests on 44 semiconductors without heavy atoms, none an oxide, G₀W₀ from r²SCAN missed the measured band gap by 0.15 eV on average, and was more often too wide."}, "notes": ["Whether the gap is direct is left open, since the calculated cell is nearly 4 copies of a smaller one, whose bands it folds together.", "Excitons absorb light below this gap: by some tens of meV in a covalent semiconductor, by up to several tenths of an eV in an oxide, and by 1 to 4 eV where molecular ions or separate groups, such as NO₂⁻ or VO₄³⁻, hold them.", "The DFT code gives the quasiparticle levels, and our own scripts extrapolate them in plane waves and k-points and interpolate them onto a denser mesh of k-points."], "structure": {"cell": {"a": 9.765, "b": 6.091, "c": 7.182, "beta": 132.7}, "sites": [["Al", "2a", 0, 0, 0], ["Al", "2a", 0.0951, 0, 0.6771], ["Al", "2a", 0.5158, 0, 0.004], ["Al", "4b", 0.2637, 0.2519, 0.5113], ["Al", "4b", 0.3422, 0.2446, 0.1726], ["B", "2a", 0.5887, 0, 0.6741], ["N", "2a", 0.3235, 0, 0.0039], ["N", "2a", 0.4203, 0, 0.6709], ["N", "2a", 0.7938, 0, 0.9766], ["N", "2a", 0.9055, 0, 0.6749], ["N", "4b", 0.0727, 0.2707, 0.5221], ["N", "4b", 0.1504, 0.2458, 0.1743]], "relaxed_in": "r²SCAN", "starting_structure": "an ordered model of a disordered alloy, made by putting other elements into a structure from the Materials Project or the Crystallography Open Database and relaxing it with the learned potential PET-OMat"}, "values": {"band_gap_eV": 5.83, "gap_type": null, "least_direct_gap_eV": null, "numerical_error_eV": 0.07, "quasiparticle_weight_at_valence_top": 0.8, "quasiparticle_weight_at_conduction_bottom": 0.83, "gap_between_the_same_states_in_r²SCAN_eV": 4.34, "gap_between_the_same_states_with_bare_exchange_eV": 12.4}, "ground_state": {"method": "r²SCAN", "program": "dft", "energy_above_hull_meV_per_atom": 136, "band_gap_eV": 4.34, "magnetic_order": "none"}, "notes_on_the_results": {"notes": ["On 45 k-points, with the screening and the empty bands cut off at 100 eV, G₀W₀'s gap is an unconverged 5.43 eV. Extrapolating the mesh, from 24 and 45 points, changes that by −0.01 eV. Extrapolating the basis, by runs with harder PAW files and cutoffs of up to 260 eV on a coarser mesh, and by a remainder that is fitted to higher cutoffs in small cells, changes it by +0.41 eV. The numerical error is about ±0.07 eV, mostly from the basis."]}, "run_times": {"this_property": ["G₀W₀@r²SCAN quasiparticle energies with their ground state, 4 runs (16 atoms): from 10 s (2×2×2 k-mesh, 388 bands, 100 eV screening cutoff) to 36 s (2×2×2 k-mesh, 816 bands, 165 eV screening cutoff) on 4 vCPUs (AMD EPYC), summing to 97 s.", "G₀W₀@r²SCAN quasiparticle energies with their ground state, 2 runs (16 atoms): 19 s (45 k-points, 388 bands, 100 eV screening cutoff) and 35 s (2×2×2 k-mesh, 1,554 bands, 260 eV screening cutoff) on 16 vCPUs (AMD EPYC).", "r²SCAN single point with band energies (16 atoms, 4×4×4 k-mesh, bands at 20 k-points): 11 s on 4 vCPUs (AMD EPYC).", "Together these used 22 vCPU-minutes."]}}